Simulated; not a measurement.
{"formula": "InGa3P4", "space_group": "P-43m", "property": "effective masses", "method": {"name": "r²SCAN without spin–orbit coupling or phonons, as the bare bands' conductivity masses, averaged over each edge's carriers at 300 K", "program": "The DFT code and BoltzTraP2 26.3.1", "known_error": "In our tests against HSE06 with spin–orbit coupling, r²SCAN's mean masses were 8% off for the electrons of 12 semiconductors and 13% off for the holes of nine, which were mostly too light."}, "notes": ["The distance to the next band is the least at one k-point, among the states within 0.1 eV of the edge.", "Spin–orbit coupling on its heavy atoms can change the masses markedly.", "Spin–orbit coupling splits a degenerate valence top, and in our tests on nine cubic crystals made the holes' density-of-states mass 1.8 times lighter.", "The remaining notes are on the crystal's structure and ground state.", "The gap in r²SCAN is typically 20 to 30% too narrow, by our tests."], "structure": {"cell": {"a": 5.566}, "sites": [["In", "1a", 0, 0, 0], ["Ga", "3c", 0, 0.5, 0.5], ["P", "4e", 0.2602, 0.2602, 0.2602]], "relaxed_in": "r²SCAN", "starting_structure": "an ordered model of a disordered alloy, made by putting other elements into a structure from the Materials Project or the Crystallography Open Database and relaxing it with the learned potential PET-OMat"}, "values": {"electron_mass_mₑ": 0.18, "electron_density_of_states_mass_mₑ": 0.17, "effective_density_of_conduction_states_at_300_K_per_cm3": 1.7e+18, "conduction_bottom_at": "Γ", "distance_to_the_next_conduction_band_eV": 0.26, "hole_mass_mₑ": 0.47, "hole_density_of_states_mass_mₑ": 1.6, "effective_density_of_valence_states_at_300_K_per_cm3": 4.9e+19, "valence_top_at": "Γ", "distance_to_the_next_valence_band_eV": 0.0}, "ground_state": {"method": "r²SCAN", "program": "dft", "energy_above_hull_meV_per_atom": 25, "magnetic_order": "none"}, "notes_on_the_results": {"notes": ["Three bands meet at the valence top."]}, "run_times": {"this_property": ["r²SCAN single point with band energies, 3 runs (8 atoms, 54 k-points): from 5 s (bands at 1 k-point) to 16 s (bands at 114 k-points) on 4 vCPUs (AMD EPYC), summing to 29 s.", "r²SCAN single point with band energies, 4 runs (8 atoms, 54 k-points): from 7 s (bands at 320 k-points) to 11 s (bands at 212 k-points) on 16 vCPUs (AMD EPYC), summing to 35 s.", "BoltzTraP2, band interpolation and Boltzmann transport (8 atoms, 7 bands, 565 irreducible k-points): 24 s on 4 vCPUs (Intel Xeon).", "Together these used 13 vCPU-minutes."]}}